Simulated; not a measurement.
{"formula": "Sc2S3", "space_group": "P-3m1", "property": "one free layer's structure and bands, and the energy to peel it off the crystal", "method": {"name": "r²SCAN+rVV10, with HSE06 for the gap that is marked so", "program": "dft", "known_error": "In our tests its exfoliation energies lay within the wide scatter of measurements for three crystals and 35% under the one measurement for a fourth, the gaps of 11 monolayers were on average a fifth narrower than tunnelling spectra give on a substrate (which itself narrows them), and the ionisation energies of three dichalcogenides were within 0.15 eV of the usual values on a substrate, so that with the narrow gaps their affinities came out 0.4 to 0.6 eV too large, while wide-gap BN's ionisation energy was 1.5 eV too small. Those tests were all without HSE06."}, "notes": ["The layer's values leave out spin–orbit coupling.", "The shortest contact between the crystal's layers is S–S.", "The layer was relaxed with about 14 Å of vacuum between its images, keeping its symmetry, and wasn't tested for distortions or unstable vibrations. Its cell is converged to about 0.3% by its stress, with any steps made between relaxations in fixed cells.", "The space group and the ground state are the bulk crystal's, as are the sizes of the errors in the later notes, though their warnings about the method hold for the layer too.", "The remaining notes are on the crystal's structure and ground state.", "The gap in r²SCAN+rVV10 is typically 20 to 30% too narrow, by our tests."], "caution": "Some of these results are doubtful; see the notes after them.", "structure": {"free_layer": {"layer_group_in_its_standard_setting": "p-3m1", "cell": {"a": 3.719, "b": 3.719, "gamma": 120.0}, "columns": ["element", "x", "y", "height_Å"], "atoms": [["Sc", 0.3333, 0.6667, -1.698], ["Sc", 0.6667, 0.3333, 1.698], ["S", 0.6667, 0.3333, -2.915], ["S", 0.0, 0.0, 0.0], ["S", 0.3333, 0.6667, 2.915]], "relaxed_in": "r²SCAN+rVV10"}, "bulk_crystal": {"cell": {"a": 3.719, "c": 8.992}, "sites": [["Sc", "2d", "1/3", "2/3", 0.1885], ["S", "1a", 0, 0, 0], ["S", "2d", "1/3", "2/3", 0.6762]], "relaxed_in": "r²SCAN+rVV10", "starting_structure": "a calculated one from the Open Quantum Materials Database"}}, "values": {"exfoliation_energy_meV_per_Å2": 15.6, "exfoliation_energy_meV_per_atom": 37, "exfoliation_energy_from_a_better_stacking_meV_per_Å2": 17.0, "layer_band_gap_eV": 2.36, "layer_gap_is_direct": false, "layer_least_direct_gap_eV": 2.76, "layer_valence_top_at": "Γ", "layer_conduction_bottom_at": "M", "layer_band_gap_hse06_eV": 2.99, "layer_ionisation_energy_eV": 7.39, "layer_electron_affinity_eV": 5.03, "layer_magnetic_order": "none", "layer_thickness_between_outermost_nuclei_Å": 5.83, "layer_strain_when_freed_percent": 0.0, "layer_spacing_in_the_crystal_Å": 8.99, "shortest_contact_between_layers_Å": 3.83}, "ground_state": {"method": "r²SCAN+rVV10", "program": "dft", "energy_above_hull_meV_per_atom": 80, "magnetic_order": "none"}, "notes_on_the_results": {"notes": ["By an estimate from runs of rigid layers, the crystal would gain 1.4 meV/Å² by sliding its layers to another stacking.", "Where the edges lie is less sure than the gap, since other valleys may come close.", "In HSE06, by the DFT code, at the same positions and without spin–orbit coupling, the layer's gap is 2.99 eV, indirect by 0.49 eV. The crystal's gap in HSE06 is 2.51 eV.", "The remaining notes are on the crystal's structure and ground state.", "The crystal lies 80 meV per atom above another structure of this formula, one from the Materials Project in space group Fddd."]}, "run_times": {"this_property": ["r²SCAN+rVV10 single point, 7 runs (5 atoms): from 4 s (36 k-points, cell with vacuum) to 6 s (108 k-points) on 4 vCPUs (AMD EPYC), summing to 36 s.", "r²SCAN+rVV10 relaxation in a fixed cell, 2 runs (5 atoms, 36 k-points, cell with vacuum): 7 s (3 steps) and 8 s (4 steps) on 4 vCPUs (AMD EPYC).", "r²SCAN+rVV10 single point with band energies, 2 runs (5 atoms, 36 k-points, cell with vacuum): 7 s (bands at 41 k-points) and 8 s (bands at 38 k-points) on 4 vCPUs (AMD EPYC).", "HSE06 single point with band energies, 2 runs (5 atoms): 9 s (72 k-points, bands at 3 k-points) and 11 s (36 k-points, bands at 4 k-points, cell with vacuum) on 16 vCPUs (AMD EPYC).", "Together these used 9.7 vCPU-minutes."]}}